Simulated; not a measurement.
{"formula": "TaVGaC", "space_group": "P-3m1", "property": "Bader charges", "method": {"name": "r²SCAN, with Bader's analysis of the density", "program": "our DFT code", "known_error": "In our tests on over 100 crystals, our DFT code's and VASP's mean charges of an element differed by 0.01 e in the median, and by about 0.3 e at most, in perchlorates, where our DFT code's match a calculation with all the electrons."}, "notes": ["Sites are numbered by element in the order of the structure's list, and are given only where an element's atoms differ by 0.05 e or more.", "A Bader charge is not an oxidation state: in a salt it's usually smaller, and in an alloy it also counts how the atoms share the space.", "Our own script averages the atoms' charges, and gives any maximum of the density on a bond between two like atoms of a non-metal or metalloid to those atoms.", "Electrons between the atoms, as in an electride, count as an atom's unless the density has a maximum there.", "The values leave out spin–orbit coupling."], "values": {"mean_charges_e": {"Ta": 1.28, "V": 1.25, "Ga": -0.63, "C": -1.9}, "charges_of_unlike_sites_e": {"C1": -1.97, "C2": -1.82}, "mean_basin_volumes_Å3": {"Ta": 13.6, "V": 9.6, "Ga": 18.2, "C": 10.8}}, "structure": {"cell": {"a": 3.032, "c": 13.127}, "sites": [["Ta", "2d", "1/3", "2/3", 0.0962], ["V", "2d", "1/3", "2/3", 0.4201], ["Ga", "2d", "1/3", "2/3", 0.7355], ["C", "1a", 0, 0, 0], ["C", "1b", 0, 0, 0.5]], "relaxed_in": "r²SCAN", "starting_structure": "a calculated one from the Open Quantum Materials Database"}, "ground_state": {"method": "r²SCAN", "program": "our DFT code", "energy_above_hull_meV_per_atom": 27, "magnetic_order": "none"}, "run_times": {"this_property": ["Our DFT code, r²SCAN single point with Bader charges (8 atoms, 972 k-points): 38 s on 4 vCPUs (Intel Xeon)."]}}